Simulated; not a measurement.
{"formula": "BaRhZn", "space_group": "P4/nmm", "property": "plasma frequency and Fermi velocity", "method": {"name": "r²SCAN", "program": "The DFT code and BoltzTraP2 26.3.1", "known_error": "In our tests on 28 metals, its plasma frequencies missed the measured ones by 13% in the median and were mostly too high, most of all in the magnets Fe and FeSn, at 1.7 and 2.6 times the measured."}, "notes": ["BoltzTraP2 interpolated the bands from 408 irreducible k-points. The sums over the Fermi surface are at 300 K, without spin–orbit coupling. The plasma frequency is Drude's, unscreened. All electrons are taken to have one mean free path λ, which isn't calculated. Correlations that make electrons heavier are left out.", "These are the figures of the magnetic order that is given, and can change much with that order."], "structure": {"origin_choice": 2, "cell": {"a": 4.577, "c": 8.394}, "sites": [["Ba", "2c", 0.25, 0.25, 0.2748], ["Rh", "2a", 0.75, 0.25, 0], ["Zn", "2c", 0.25, 0.25, 0.8774]], "relaxed_in": "r²SCAN", "starting_structure": "a calculated one from the Alexandria database"}, "values": {"plasma_frequency_eV": 2.26, "rms_fermi_velocity_1e5_m_per_s": 3.53, "resistivity_times_mean_free_path_1e-16_ohm_m2": 38.0, "lowest_plasma_frequency_eV": 1.99, "highest_plasma_frequency_eV": 2.38, "resistivity_times_mean_free_path_along_best_axis_1e-16_ohm_m2": 36.8, "resistivity_times_mean_free_path_along_worst_axis_1e-16_ohm_m2": 40.6}, "ground_state": {"method": "r²SCAN", "program": "dft", "energy_above_hull_meV_per_atom": 33, "magnetic_order": "antiferromagnetic"}, "notes_on_the_results": {"notes": ["The plasma frequency is 2.38 eV in the ab plane and 1.99 along c, with a root mean square of 2.26. On their own k-mesh, these sums have 0.46 states per eV and atom at the Fermi level.", "The resistivity times λ is 36.8 × 10⁻¹⁶ Ω m² in the ab plane and 40.6 along c, with a harmonic mean of 38.0.", "The remaining notes are on the crystal's structure and ground state.", "Each spin is spread over several atoms or lies between them. The spin density's absolute value adds up to 0.42 μB per formula unit, and the moments within atomic spheres, without their signs, to 0.11. The state that counts as parallel spins has a net moment of 0.40 μB per formula unit. DFT often gives a metal weak moments that the real one lacks, so this one's may not be real."]}, "run_times": {"this_property": ["r²SCAN single point with band energies, 3 runs (12 atoms, 256 k-points, spin-polarised): from 61 s (bands at 30 k-points) to 2.2 min (bands at 164 k-points) on 4 vCPUs (Intel Xeon), summing to 5.1 min.", "r²SCAN single point with band energies, 4 runs (12 atoms, 256 k-points, spin-polarised): from 2.0 min (bands at 408 k-points) to 2.4 min (bands at 320 k-points) on 16 vCPUs (Intel Xeon), summing to 8.7 min.", "BoltzTraP2, band interpolation and Boltzmann transport, 4 runs (12 atoms): from 4 s (12 bands, 30 irreducible k-points) to 9 s (16 bands, 408 irreducible k-points) on 4 vCPUs (AMD EPYC), summing to 24 s.", "Together these used 2.7 vCPU-hours."]}}